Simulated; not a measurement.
{"material": "amorphous InGaZnO₄", "defect": "Ru in place of In", "method": "These results are calculated by density functional theory, in the hybrid HSE06 unless a key names another functional. The film is modelled by 6 periodic cells, with no surface, which were chosen from 8 for a low energy and a wide gap. First the learned potential PET-MAD-S 1.6 quenched them from the melt at about 60 K/ps, with springs to keep hot anions from pairing. r²SCAN then aged each by keeping whichever of over 100 local disturbances lowered it, and r²SCAN+rVV10 relaxed it to zero stress. Plain r²SCAN then relaxed its atoms once more. Each site is a random In atom of a cell. The film only relaxes about the defect, and isn't melted or annealed with it, so an impurity that was there during growth may be bonded otherwise. Our plane-wave PAW DFT code relaxed each charge at fixed volume and spin, first in r²SCAN (500 eV) from distorted starts and from the neighbouring charges' structures, and then in HSE06 (450 eV) from the best of those, at the k-point (¼, ¼, ¼), with Γ too for the band edges. Spin–orbit coupling and zero-point motion are left out. Charged cells have Kumagai and Oba's correction, and vertical levels that of Gake et al., both in our own code, with the film's dielectric constants from perturbation theory in r²SCAN, at Γ in one to three of its cells.", "known_error": "In our tests, mostly on vacancies, H and main-group guests in oxides and nitrides, a site's thermodynamic level in HSE06 moved by 0.05 eV in VASP at the same structures (root mean square), by 0.2 in a cell four times as large, and by 0.2 with 60% more starts, which moved a mean of six sites by 0.1. Most hardly moved, and a few by 1 eV or more. Those starts moved HSE06's vertical levels by 0.4 eV, and formation energies in both HSE06 and r²SCAN by 0.2, apart from two sites in Si₃N₄. Where we compared them, HSE06's gaps of such cells lay from about 1.5 eV under measured ones (SiO₂ and AlN) to about 1 over (Nb₂O₅), so whether a level near an edge is in a real film's gap isn't settled.", "check_against_measurements": "In HSE06, eleven vertical levels in amorphous oxides were 0.9 eV from measured absorption, photoemission and detrapping energies (root mean square), which misses our bar of 0.6, though an absorption also has the attraction that these leave out. The error in a change was 1.2 eV, against 2.1 for predicting none. HSE06's thermodynamic levels in two silicate glasses failed against redox potentials in melts: under 80% of pairs were in order, and changes were worse than predicting none. A melt compensates each charge and these cells don't, and the errors follow the defect's charge, by about 1 eV for each unit.", "definitions": "A level is the Fermi level at which two relaxed charges are equal in energy, whatever barrier lies between them. A vertical level keeps the atoms of its first charge, and has no attraction between electron and hole. Each method's edges are its own highest filled and lowest empty levels of the same cell with nothing added. They can be tail states, and they and the film's own traps can lie on the miscoordinated atoms that a fast quench leaves. U is the level at which a charge gains an electron less that at which it loses one. It is given only at sites where every carrier is on or beside the defect, and the spin on the Ru changes in both steps with no bond between anions made or broken, so its mean needn't be the difference of the mean levels. A carrier counts as spread if under about half of it lies in a sphere of 15 atoms' volume. So small a cell can't hold a shallow, hydrogen-like state. A state with no unpaired electron is spin-restricted. Each method has its own state of each charge, which is the lowest that it found, except that one with a spread carrier has to be 0.7 eV lower to count, and one with a carrier trapped elsewhere 0.5 eV. Charges that weren't tried can be lower, as the film itself can trap further carriers. A bond is any contact within 0.45 Å of the covalent radii's sum that no third atom bridges at over 80°. Formation energies have the Fermi level at the method's own valence edge, and exchange atoms with hcp Ru and tetragonal In. They leave out what the glass itself gained, where undoing the defect shows a gain. If the Ru held all the change, its formal valence would be the charge plus 3. An atom's spin or share is that in its Voronoi cell.", "charges_tried": ["+3", "+2", "+1", "0", "−1"], "site": "1 of 6", "place_angstrom": [3.07, 6.03, 2.58], "bonds_of_the_In_that_was_there_in_r2scan": "O at 2.10, O at 2.14, O at 2.17, O at 2.18, O at 2.33, O at 2.35 Å", "the_host_cells_atoms_by_number_of_bonds_in_r2scan": {"Ga": {"4": 6, "5": 8, "6": 1}, "In": {"5": 6, "6": 9}, "O": {"2": 1, "3": 20, "4": 38, "5": 1}, "Zn": {"4": 11, "5": 3, "6": 1}}, "structure_before_relaxing_made_from_the_r2scan_host": {"lattice_angstrom": [[10.942, -0.154, -0.306], [-0.154, 10.827, 0.158], [-0.302, 0.157, 10.75]], "positions_angstrom": {"Ga1": [3.92, 10.62, 8.98], "Ga2": [4.67, 2.75, 1.48], "Ga3": [8.18, 0.43, 5.32], "Ga4": [5.01, 9.77, 6.33], "Ga5": [0.41, 10.18, 9.8], "Ga6": [4.98, 7.7, 8.51], "Ga7": [7.88, 6.59, 10.1], "Ga8": [2.89, 10.76, 1.01], "Ga9": [5.82, 5.01, 3.67], "Ga10": [0.45, 5.38, 10.34], "Ga11": [8.26, 3.6, 6.56], "Ga12": [8.92, 6.56, 2.73], "Ga13": [6.26, 7.88, 3.9], "Ga14": [7.44, 6.81, 6.64], "Ga15": [8.37, 9.06, 1.46], "In16": [-0.2, 1.94, 5.29], "In17": [5.55, 2.37, 5.08], "In18": [5.66, 10.84, 2.97], "In19": [5.35, 5.43, 0.11], "In20": [1.69, 7.91, 7.05], "In21": [1.86, 0.28, 6.72], "In22": [2.35, 1.67, 3.27], "In23": [0.12, 4.09, 2.6], "In24": [2.75, 7.51, -0.29], "In25": [2.45, 4.02, 5.53], "In26": [0.57, 8.9, 2.4], "In27": [7.82, 9.44, 8.82], "In28": [8.68, 3.73, 10.2], "In29": [10.15, 1.23, 0.97], "O30": [9.84, 9.07, 9.24], "O31": [10.08, 5.34, 3.38], "O32": [4.79, 6.64, 4.02], "O33": [7.09, 9.92, 10.76], "O34": [3.82, 6.34, 9.24], "O35": [3.52, 3.52, 7.54], "O36": [9.29, 3.31, 8.1], "O37": [1.39, 9.42, 11.23], "O38": [9.79, 8.13, 3.26], "O39": [4.58, 4.26, 5.17], "O40": [9.6, 5.67, 9.81], "O41": [1.33, 4.12, 9.21], "O42": [6.87, 3.57, 4.03], "O43": [8.33, 0.29, 7.45], "O44": [0.33, 1.56, 7.42], "O45": [2.93, 1.9, 1.26], "O46": [1.66, 6.07, 0.93], "O47": [4.3, 7.04, 1.15], "O48": [4.81, 9.42, 4.46], "O49": [6.53, 3.07, 7.01], "O50": [3.78, 11.0, 7.17], "O51": [2.11, 4.25, 3.4], "O52": [8.77, 2.26, 5.42], "O53": [2.21, -0.34, 2.62], "O54": [9.93, 10.03, 1.48], "O55": [2.04, 1.89, 5.3], "O56": [8.43, 5.36, 6.09], "O57": [6.29, 0.52, 5.81], "O58": [7.02, 4.96, 10.36], "O59": [2.82, 0.84, 9.75], "O60": [5.72, 6.28, 7.21], "O61": [6.14, 7.41, 10.08], "O62": [4.22, 3.69, 10.53], "O63": [6.76, 8.94, 2.45], "O64": [2.45, 5.96, 6.43], "O65": [1.06, 6.87, 9.0], "O66": [7.18, 8.17, 5.47], "O67": [4.83, 4.52, 2.15], "O68": [5.95, 9.24, 7.88], "O69": [6.26, 1.79, 1.43], "O70": [7.18, 6.3, 3.23], "O71": [4.48, 1.68, 3.42], "O72": [1.47, 9.47, 5.53], "O73": [0.13, 1.08, 10.25], "O74": [8.47, 7.42, 11.72], "O75": [7.66, 0.65, 3.5], "O76": [-0.36, 7.47, 6.56], "O77": [9.75, 10.63, 5.23], "O78": [3.97, 8.96, 9.68], "O79": [1.44, 9.65, 8.36], "O80": [11.18, 1.84, 2.84], "O81": [5.44, 1.08, 9.13], "O82": [4.58, 10.18, 1.33], "O83": [0.31, 4.06, 5.92], "O84": [2.0, 7.68, 3.3], "O85": [8.15, 7.33, 8.29], "O86": [9.11, 3.06, 1.6], "O87": [3.84, 8.24, 6.88], "O88": [8.72, 1.49, -0.64], "O89": [0.32, 3.55, 0.58], "Zn90": [0.23, 3.51, 7.78], "Zn91": [1.79, 2.4, -0.31], "Zn92": [9.68, 1.3, 8.42], "Zn93": [5.19, 4.44, 7.19], "Zn94": [7.72, 2.47, 2.73], "Zn95": [6.65, 0.99, 10.67], "Zn96": [2.66, 5.19, 8.29], "Zn97": [6.65, 1.21, 7.69], "Zn98": [10.31, 8.85, 5.02], "Zn99": [5.57, 8.6, 0.63], "Zn100": [10.29, 5.62, 5.32], "Zn101": [4.0, 2.49, 9.1], "Zn102": [2.89, 9.17, 4.14], "Zn103": [4.2, 6.64, 5.83], "Zn104": [10.15, 7.34, 8.29], "Ru105": [3.07, 6.03, 2.58]}}, "gap_in_hse06_ev": 2.77, "gap_in_r2scan_ev": 1.57, "levels": [{"charges": "+3/+2", "above_valence_edge_in_hse06_ev": 0.23, "below_conduction_edge_in_hse06_ev": 2.54, "above_valence_edge_in_r2scan_ev": -0.36}, {"charges": "+2/+1", "above_valence_edge_in_hse06_ev": 1.2, "below_conduction_edge_in_hse06_ev": 1.56, "above_valence_edge_in_r2scan_ev": 0.63}, {"charges": "+1/0", "above_valence_edge_in_hse06_ev": 2.34, "below_conduction_edge_in_hse06_ev": 0.43, "above_valence_edge_in_r2scan_ev": 1.62}, {"charges": "0/−1", "above_valence_edge_in_hse06_ev": 3.92, "below_conduction_edge_in_hse06_ev": -1.15, "above_valence_edge_in_r2scan_ev": 2.84, "notes_on_hse06": ["Here it lies above the conduction edge, so charge −1 is at best metastable."]}], "vertical_levels": [{"from_charge": "+3", "to_charge": "+2", "above_valence_edge_in_hse06_ev": 1.17, "below_conduction_edge_in_hse06_ev": 1.6}, {"from_charge": "+2", "to_charge": "+1", "above_valence_edge_in_hse06_ev": 2.03, "below_conduction_edge_in_hse06_ev": 0.74}, {"from_charge": "+1", "to_charge": "+2", "above_valence_edge_in_hse06_ev": 0.41, "below_conduction_edge_in_hse06_ev": 2.36}, {"from_charge": "+1", "to_charge": "0", "above_valence_edge_in_hse06_ev": 3.12, "below_conduction_edge_in_hse06_ev": -0.35, "notes_on_hse06": ["Here it lies within the conduction band."]}, {"from_charge": "0", "to_charge": "+1", "above_valence_edge_in_hse06_ev": 1.54, "below_conduction_edge_in_hse06_ev": 1.23}, {"from_charge": "−1", "to_charge": "0", "above_valence_edge_in_hse06_ev": 3.0, "below_conduction_edge_in_hse06_ev": -0.23, "notes_on_hse06": ["Here it lies within the conduction band."]}], "u_by_charge_in_hse06_ev": {"+2": 0.97, "+1": 1.13, "0": 1.58}, "states_in_hse06": [{"charge": "+3", "unpaired_electrons": 2, "carriers": "on or beside the defect", "lowest_of_the_charges_tried_at_fermi_levels": "below 0.23 eV", "formation_energy_in_r2scan_ev": 1.11, "correction_included_in_hse06_ev": 1.29, "bonds_of_the_added_Ru": "O at 1.75, O at 1.80, O at 1.81, O at 1.95, O at 2.10, O at 2.41 Å", "atoms_with_most_spin": [{"atom": "Ru105", "spin": 1.29}, {"atom": "O51", "spin": 0.19, "from_the_added_atom_angstrom": 1.8, "bonds": "Ru at 1.80, In at 2.47, In at 2.48 Å"}, {"atom": "O84", "spin": 0.13, "from_the_added_atom_angstrom": 1.8, "bonds": "Ru at 1.75, Zn at 2.08, In at 2.37 Å"}, {"atom": "O46", "spin": 0.12, "from_the_added_atom_angstrom": 2.0, "bonds": "Ru at 1.95, Ga at 1.97, In at 2.20 Å"}], "other_minima": [{"uncorrected_energy_over_this_in_hse06_ev": 0.15, "unpaired_electrons": 4, "carriers": "some trapped elsewhere in the film"}], "unpaired_electrons_tried_in_either_method": [0, 2, 4], "starts": {"HSE06": 2, "r²SCAN": 16}, "largest_force_ev_per_angstrom": 0.018, "relaxed_positions_of_atoms_that_moved_over_0.15_angstrom": {"Ga1": [4.05, 10.55, 8.92], "Ga4": [5.13, 9.64, 6.31], "In22": [2.35, 1.49, 3.28], "In26": [0.46, 9.01, 2.33], "O32": [4.57, 6.6, 3.92], "O38": [9.96, 8.07, 3.3], "O46": [1.78, 6.13, 1.04], "O47": [4.14, 6.96, 1.32], "O51": [2.26, 4.78, 3.3], "O61": [6.05, 7.33, 10.21], "O65": [0.98, 6.85, 9.13], "O66": [6.81, 8.15, 5.6], "O68": [5.89, 9.27, 8.02], "O82": [4.51, 10.06, 1.41], "O84": [2.15, 7.59, 3.2], "O89": [0.44, 3.65, 0.67], "Zn99": [5.65, 8.71, 0.55], "Ru105": [3.03, 6.23, 2.54]}}, {"charge": "+2", "unpaired_electrons": 3, "carriers": "on or beside the defect", "lowest_of_the_charges_tried_at_fermi_levels": "above 0.23 eV and below 1.20 eV", "formation_energy_in_r2scan_ev": 0.75, "correction_included_in_hse06_ev": 0.59, "bonds_of_the_added_Ru": "O at 1.86, O at 1.91, O at 1.92, O at 1.95, O at 2.10, O at 2.17 Å", "atoms_with_most_spin": [{"atom": "Ru105", "spin": 2.08}, {"atom": "O84", "spin": 0.22, "from_the_added_atom_angstrom": 1.9, "bonds": "Ru at 1.86, Zn at 2.01, In at 2.24 Å"}, {"atom": "O51", "spin": 0.2, "from_the_added_atom_angstrom": 2.0, "bonds": "Ru at 1.95, In at 2.22, In at 2.22 Å"}, {"atom": "O46", "spin": 0.16, "from_the_added_atom_angstrom": 1.9, "bonds": "Ru at 1.91, Ga at 1.95, In at 2.24 Å"}], "other_minima": [{"uncorrected_energy_over_this_in_hse06_ev": 0.09, "unpaired_electrons": 1}], "unpaired_electrons_tried_in_either_method": [1, 3], "starts": {"HSE06": 2, "r²SCAN": 18}, "largest_force_ev_per_angstrom": 0.051, "relaxed_positions_of_atoms_that_moved_over_0.15_angstrom": {"In22": [2.35, 1.48, 3.31], "O32": [4.58, 6.61, 3.91], "O38": [9.94, 8.04, 3.3], "O42": [6.8, 3.59, 3.9], "O46": [1.91, 5.96, 1.01], "O51": [2.11, 4.72, 3.44], "O65": [1.01, 6.86, 9.17], "O66": [7.0, 8.12, 5.51], "O67": [4.63, 4.6, 2.13], "O84": [2.14, 7.58, 3.09]}}, {"charge": "+1", "unpaired_electrons": 2, "carriers": "on or beside the defect", "lowest_of_the_charges_tried_at_fermi_levels": "above 1.20 eV and below 2.34 eV", "formation_energy_in_r2scan_ev": 1.38, "correction_included_in_hse06_ev": 0.15, "bonds_of_the_added_Ru": "O at 1.92, O at 1.93, O at 1.98, O at 2.04, O at 2.13, O at 2.25 Å", "atoms_with_most_spin": [{"atom": "Ru105", "spin": 1.52}, {"atom": "O51", "spin": 0.15, "from_the_added_atom_angstrom": 2.0, "bonds": "Ru at 1.98, In at 2.17, In at 2.18 Å"}, {"atom": "O47", "spin": 0.14, "from_the_added_atom_angstrom": 1.9, "bonds": "Ru at 1.92, In at 2.20, Zn at 2.22, In at 2.29 Å"}], "other_minima": [{"uncorrected_energy_over_this_in_hse06_ev": 0.25, "unpaired_electrons": 0}, {"uncorrected_energy_over_this_in_hse06_ev": 0.79, "unpaired_electrons": 4}], "unpaired_electrons_tried_in_either_method": [0, 2, 4], "starts": {"HSE06": 3, "r²SCAN": 14}, "largest_force_ev_per_angstrom": 0.031, "relaxed_positions_of_atoms_that_moved_over_0.15_angstrom": {"In22": [2.36, 1.48, 3.3], "O32": [4.63, 6.6, 3.94], "O51": [2.1, 4.69, 3.45], "O66": [6.98, 8.12, 5.52], "O84": [2.08, 7.62, 3.1]}}, {"charge": "0", "unpaired_electrons": 1, "carriers": "on or beside the defect", "lowest_of_the_charges_tried_at_fermi_levels": "above 2.34 eV", "formation_energy_in_r2scan_ev": 3.0, "bonds_of_the_added_Ru": "O at 1.96, O at 2.00, O at 2.10, O at 2.10, O at 2.21, O at 2.24 Å", "atoms_with_most_spin": [{"atom": "Ru105", "spin": 0.81}], "other_minima": [{"uncorrected_energy_over_this_in_hse06_ev": 0.58, "unpaired_electrons": 3}], "unpaired_electrons_tried_in_either_method": [1, 3, 5], "starts": {"HSE06": 2, "r²SCAN": 11}, "largest_force_ev_per_angstrom": 0.03, "relaxed_positions_of_atoms_that_moved_over_0.15_angstrom": {"O51": [2.1, 4.51, 3.44], "O84": [2.09, 7.63, 3.12]}}, {"charge": "−1", "unpaired_electrons": 0, "carriers": "on or beside the defect", "formation_energy_in_r2scan_ev": 5.84, "correction_included_in_hse06_ev": 0.14, "bonds_of_the_added_Ru": "O at 2.05, O at 2.10, O at 2.13, O at 2.23, O at 2.25, O at 2.42 Å", "other_minima": [{"uncorrected_energy_over_this_in_hse06_ev": -0.3, "unpaired_electrons": 2, "carriers": "some away from the defect"}, {"uncorrected_energy_over_this_in_hse06_ev": 0.29, "unpaired_electrons": 4, "carriers": "some away from the defect"}], "unpaired_electrons_tried_in_either_method": [0, 2, 4], "starts": {"HSE06": 3, "r²SCAN": 12}, "largest_force_ev_per_angstrom": 0.022, "relaxed_positions_of_atoms_that_moved_over_0.15_angstrom": {"Ru105": [3.21, 6.05, 2.52]}}]}